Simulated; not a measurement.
{"title": "The residual resistivity of amorphous Ru65Al35", "composition, at.%": {"Ru": 65.0, "Al": 35.0}, "series": ["The residual resistivity of amorphous Ru–Al"], "method": "The Kubo–Greenwood formula, summed by our own script on the levels and velocities of plane-wave PAW DFT in VASP 6.6.1, in r²SCAN, PBEsol and LDA, all on structures that PBEsol relaxed at 400 eV on 2×2×2 k-points. Each method has one self-consistent run on each cell, on 8 other inequivalent k-points, at 400 eV, with a Gaussian smearing of 0.1 eV and the PBE PAW datasets Al and Ru. The runs have no spin, and no moments were tried. A periodic cell conducts perfectly by itself, so each one's conductivity, as a mean over directions, was summed with an added scattering rate η of 0.1 to 0.5 eV (a Lorentzian's half width), and fitted to 1/(ρ + aη) + cη. The result is the cells' mean ρ, and the extrapolation is our own. The atoms are at rest, so it leaves out phonons, as well as grain boundaries, surfaces, spin–orbit coupling and localisation beyond the cell.", "structures found by": "Three glasses of 140 atoms in a cube were quenched on the learned potential PET-MAD-XS, which has no spin, with every mass set to 40 u. Each random packing was held at 4200 K for 4 ps, cooled to 1260 K at a fixed volume, in 20 ps, and then further at zero pressure. The learned potential PET-MAD relaxed its atoms, and PBEsol then relaxed those and its volume. That is a far faster quench than any real one, and a deposited film may be less dense, differently ordered, partly crystalline or of several phases.", "our tests": "We haven't tested the size of the glass's cell, or the speed of its quench.", "lab check": "This method missed its lab check on glasses. r²SCAN (or PBEsol, for one with moments) was off by a factor of 1.5 on average, where our limit for passing is 1.35, against the measured resistivities of 14 amorphous alloys of transition metals with Si, Al or N. It was too low for 12 of them, and sevenfold too low for the richest in Si. It also put two of Ti with Si in the wrong order, among three pairs that differ only in composition. All were of two elements, only one had N, and none had Cu, Ru, Rh, Ir, B, C, O or two transition metals.", "results": {"r²SCAN": {"the residual resistivity, in µΩ·cm": 157, "the same from each cell alone, µΩ·cm": [154, 160, 157], "the same from η of 0.2 to 0.6 eV, µΩ·cm": 155, "states at the Fermi level, per eV and atom": 0.78}, "PBEsol": {"the residual resistivity, in µΩ·cm": 150, "the same from each cell alone, µΩ·cm": [148, 154, 149], "the same from η of 0.2 to 0.6 eV, µΩ·cm": 148, "states at the Fermi level, per eV and atom": 0.84}, "LDA": {"the residual resistivity, in µΩ·cm": 149, "the same from each cell alone, µΩ·cm": [146, 153, 148], "the same from η of 0.2 to 0.6 eV, µΩ·cm": 147, "states at the Fermi level, per eV and atom": 0.84}}, "the methods' range, as % of their mean": 5, "the relaxed cells, in PBEsol": {"density, g/cm³": 9.0, "shortest and typical distance from an atom of the first element to the nearest of the second, Å": {"Al–Al": [2.47, 2.7], "Al–Ru": [2.38, 2.48], "Ru–Ru": [2.36, 2.53]}}, "the first cell": {"vectors, Å": [[12.47, 0.0, 0.0], [0.0, 12.47, 0.0], [0.0, 0.0, 12.47]], "atoms, Å": [["Al", 0.66, 6.27, 11.15], ["Al", 4.37, 7.5, 0.19], ["Al", 5.09, 4.78, 0.41], ["Al", 10.8, 11.05, 10.49], ["Al", 9.12, 8.64, 11.61], ["Al", 2.89, 11.17, 1.9], ["Al", 6.19, 7.33, 8.56], ["Al", 1.75, 8.73, 0.1], ["Al", 9.37, 2.63, 4.73], ["Al", 0.31, 2.58, 8.7], ["Al", 0.52, 7.2, 8.61], ["Al", 4.35, 8.9, 9.74], ["Al", 7.29, 9.04, 1.11], ["Al", 4.0, 7.02, 5.08], ["Al", 0.63, 0.28, 10.45], ["Al", 3.96, 11.08, 8.15], ["Al", 10.27, 1.21, 2.21], ["Al", 6.92, 1.18, 6.14], ["Al", 7.97, 4.5, 0.31], ["Al", 2.04, 9.21, 4.52], ["Al", 3.75, 12.41, 12.08], ["Al", 11.92, 8.63, 3.92], ["Al", 4.3, 4.44, 8.8], ["Al", 3.63, 11.76, 4.62], ["Al", 9.48, 7.2, 5.13], ["Al", 1.54, 1.15, 0.4], ["Al", 7.83, 10.69, 10.4], ["Al", 6.85, 6.05, 4.79], ["Al", 0.42, 4.96, 2.37], ["Al", 0.97, 2.59, 3.59], ["Al", 10.85, 9.06, 8.64], ["Al", 10.3, 4.06, 2.07], ["Al", 3.64, 6.13, 2.56], ["Al", 12.22, 2.75, 11.43], ["Al", 1.63, 3.82, 0.25], ["Al", 10.62, 10.62, 6.43], ["Al", 4.98, 3.11, 6.33], ["Al", 9.9, 11.94, 4.18], ["Al", 8.04, 0.7, 0.71], ["Al", 7.58, 3.78, 6.87], ["Al", 7.29, 9.15, 4.0], ["Al", 9.56, 0.52, 6.55], ["Al", 3.14, 5.03, 11.13], ["Al", 8.43, 9.05, 6.77], ["Al", 9.84, 4.82, 11.08], ["Al", 1.95, 0.31, 8.04], ["Al", 9.95, 8.83, 1.88], ["Al", 10.01, 4.92, 6.19], ["Al", 6.71, 12.27, 8.39], ["Ru", 11.54, 1.25, 4.48], ["Ru", 2.45, 10.94, 10.12], ["Ru", 8.08, 2.84, 2.31], ["Ru", 10.98, 11.16, 2.1], ["Ru", 6.51, 11.24, 0.06], ["Ru", 6.47, 8.65, 11.11], ["Ru", 11.99, 6.58, 5.47], ["Ru", 4.26, 0.69, 6.79], ["Ru", 10.6, 6.67, 7.91], ["Ru", 9.83, 2.54, 12.47], ["Ru", 5.18, 3.23, 10.73], ["Ru", 0.66, 0.07, 2.57], ["Ru", 1.79, 4.97, 8.96], ["Ru", 8.27, 7.1, 2.68], ["Ru", 8.12, 6.43, 7.17], ["Ru", 2.0, 6.24, 0.75], ["Ru", 5.29, 10.1, 1.99], ["Ru", 5.66, 7.56, 2.96], ["Ru", 2.23, 2.66, 10.46], ["Ru", 7.93, 6.33, 10.58], ["Ru", 3.84, 2.33, 0.33], ["Ru", 11.75, 4.91, 9.53], ["Ru", 5.42, 0.46, 1.74], ["Ru", 9.04, 0.57, 10.75], ["Ru", 11.66, 5.04, 0.2], ["Ru", 5.91, 2.23, 8.48], ["Ru", 0.76, 9.85, 2.24], ["Ru", 9.21, 10.93, 0.16], ["Ru", 11.54, 9.68, 0.09], ["Ru", 9.52, 6.59, 0.52], ["Ru", 8.88, 4.94, 3.83], ["Ru", 10.69, 2.69, 7.01], ["Ru", 6.74, 4.77, 9.1], ["Ru", 5.31, 6.2, 10.66], ["Ru", 4.58, 9.44, 4.36], ["Ru", 8.55, 8.29, 9.15], ["Ru", 4.02, 0.97, 9.66], ["Ru", 6.37, 9.79, 8.35], ["Ru", 10.92, 7.26, 10.59], ["Ru", 6.41, 2.55, 0.38], ["Ru", 2.64, 7.42, 10.56], ["Ru", 1.25, 7.13, 3.3], ["Ru", 5.51, 5.55, 6.81], ["Ru", 10.38, 2.61, 9.83], ["Ru", 12.26, 2.56, 1.49], ["Ru", 3.56, 6.83, 8.22], ["Ru", 0.15, 4.82, 7.04], ["Ru", 12.35, 11.05, 4.55], ["Ru", 11.26, 0.22, 12.45], ["Ru", 12.11, 7.48, 1.02], ["Ru", 2.99, 4.87, 6.6], ["Ru", 3.22, 8.59, 2.19], ["Ru", 5.54, 10.97, 6.22], ["Ru", 4.53, 4.7, 4.31], ["Ru", 3.96, 8.96, 6.84], ["Ru", 2.01, 9.14, 8.35], ["Ru", 1.86, 7.17, 6.29], ["Ru", 1.26, 11.2, 12.38], ["Ru", 6.88, 6.72, 0.46], ["Ru", 1.86, 10.84, 6.37], ["Ru", 8.5, 1.72, 8.39], ["Ru", 11.58, 4.05, 4.49], ["Ru", 6.18, 8.15, 6.02], ["Ru", 1.57, 0.49, 4.96], ["Ru", 2.78, 3.78, 2.43], ["Ru", 10.94, 6.45, 3.0], ["Ru", 8.26, 11.03, 2.5], ["Ru", 7.97, 11.27, 5.58], ["Ru", 7.76, 0.89, 3.66], ["Ru", 9.73, 9.47, 4.31], ["Ru", 6.07, 11.46, 3.83], ["Ru", 9.07, 11.13, 8.35], ["Ru", 6.55, 5.04, 2.47], ["Ru", 3.97, 9.92, 12.22], ["Ru", 12.18, 0.26, 6.74], ["Ru", 7.85, 2.99, 10.63], ["Ru", 1.57, 5.04, 4.66], ["Ru", 6.32, 0.93, 10.88], ["Ru", 5.1, 2.91, 2.51], ["Ru", 3.02, 2.67, 4.97], ["Ru", 10.96, 0.5, 8.8], ["Ru", 5.21, 1.26, 4.27], ["Ru", 0.35, 9.13, 10.46], ["Ru", 0.71, 2.53, 6.17], ["Ru", 5.24, 11.19, 10.34], ["Ru", 12.43, 8.96, 6.56], ["Ru", 2.79, 2.68, 7.85], ["Ru", 0.16, 10.88, 8.54], ["Ru", 3.12, 1.15, 2.76], ["Ru", 6.81, 3.36, 4.56], ["Ru", 9.24, 4.45, 8.63]]}, "run_times": ["melting and quenching, on the learned potential PET-MAD-XS, 3 runs (140 atoms): 1,378 to 1,393 s each on 4 vCPUs (Intel Xeon).", "relaxations with the learned potential PET-MAD, and not DFT, 3 runs (140 atoms): 30 to 38 s each on 4 vCPUs (Intel Xeon).", "PBEsol relaxation, in VASP, 4 runs (140 atoms): 277 to 2,283 s each on 32 vCPUs (AMD EPYC, Intel Xeon).", "r²SCAN single point with optical matrix elements, in VASP, 3 runs (140 atoms): 928 to 1,332 s each on 32 vCPUs (AMD EPYC).", "PBEsol single point with optical matrix elements, in VASP, 3 runs (140 atoms): 825 to 1,304 s each on 32 vCPUs (AMD EPYC, Intel Xeon).", "LDA single point with optical matrix elements, in VASP, 3 runs (140 atoms): 755 to 822 s each on 32 vCPUs (AMD EPYC)."]}